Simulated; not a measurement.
{"formula": "Zr2RuPtSb2", "space_group": "I-42d", "property": "Mössbauer parameters", "of": {"nucleus": "121Sb"}, "method": {"name": "r²SCAN", "program": "dft", "known_error": "In our tests its isomer shifts missed 16 measured ones by 0.5 mm/s on average, and its quadrupole couplings missed 83 measured ones of various elements, three of them Sb's, by 10% in the median."}, "notes": ["The parameters are for atoms at rest. Velocities are for the γ ray of 37.13 keV. The coupling is eQVzz, for the ground level's tabulated quadrupole moment Q of −543 mb (Stone, IAEA, INDC(NDS)-0833, 2021).", "The isomer shift is against InSb, from the density at the nucleus by a straight line that is fitted to the measured shifts of 16 sites. In our tests that line put InSb itself at +0.47 mm/s, and not at zero. How well it ranks similar crystals hasn't been tested.", "Spin–orbit coupling is left out, which can move the gradients at and beside Pt and Sb. In our tests it moved some heavy elements' by next to nothing, and Bi's in Bi₂Se₃ by over half.", "The remaining notes are on the crystal's structure and ground state.", "The gap in r²SCAN is typically 20 to 30% too narrow, by our tests."], "values": {"sites": {"Sb": {"isomer_shift_mm_per_s": 2.37, "quadrupole_coupling_mm_per_s": 4.51, "Vzz_1e21_V_per_m2": -10.3, "asymmetry": 0.76, "Vzz_axis": "at 34° to its shortest bond (to Ru)"}}}, "structure": {"cell": {"a": 6.347, "c": 12.655}, "sites": [["Zr", "8d", 0.2464, 0.25, 0.125], ["Ru", "4a", 0, 0, 0], ["Pt", "4b", 0, 0, 0.5], ["Sb", "8d", 0.7597, 0.25, 0.125]], "relaxed_in": "r²SCAN", "starting_structure": "a calculated one from the Open Quantum Materials Database"}, "ground_state": {"method": "r²SCAN", "program": "dft", "energy_above_hull_meV_per_atom": 0, "magnetic_order": "none"}, "notes_on_the_results": {"notes": ["By Löwdin's projections, Sb's valence shell holds 1.52 s and 3.66 p electrons, of which the p orbital along the axis of Vzz holds 1.25 electrons, and the two across it 1.21 each on average. These counts move charge from anions to cations, so they compare only between sites with like neighbours, and to about 0.03 electron. In our tests an imbalance of under 0.2 electron followed the gradient poorly. In a few test crystals an s electron was worth about −19 mm/s of shift, and a p electron +1."]}, "run_times": {"this_property": ["r²SCAN single point with electric field gradients (12 atoms, 147 k-points): 27 s on 4 vCPUs (AMD EPYC).", "r²SCAN single point (12 atoms, 147 k-points): 20 s on 4 vCPUs (AMD EPYC).", "Together these used 3.1 vCPU-minutes."]}}